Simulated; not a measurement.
{"formula": "Pr2Ni2Cd", "space_group": "P4/mbm", "property": "plasma frequency and Fermi velocity", "method": {"name": "r²SCAN", "program": "Our DFT code and BoltzTraP2 26.3.1", "known_error": "In our tests on 28 metals, its plasma frequencies missed the measured ones by 13% in the median and were mostly too high, most of all in the magnets Fe and FeSn, at 1.7 and 2.6 times the measured."}, "notes": ["BoltzTraP2 interpolated the bands from 252 irreducible k-points. The sums over the Fermi surface are at 300 K, without spin–orbit coupling. The plasma frequency is Drude's, unscreened. All electrons are taken to have one mean free path λ, which isn't calculated. Correlations that make electrons heavier are left out.", "The remaining notes are on the crystal's structure and ground state.", "A real form can lie above another if it is made at high pressure or temperature. DFT can also misrank two forms, as r²SCAN puts rutile above anatase, and hcp Co above bcc.", "Pr is calculated as trivalent, with its 4f electrons held in the core, so their moment and levels are left out. Its PAW file is pslibrary's, regenerated with an added f projector that was set by agreement with VASP."], "values": {"plasma_frequency_eV": 3.4, "rms_fermi_velocity_1e5_m_per_s": 3.97, "resistivity_times_mean_free_path_1e-16_ohm_m2": 18.1, "lowest_plasma_frequency_eV": 3.22, "highest_plasma_frequency_eV": 3.73, "resistivity_times_mean_free_path_along_best_axis_1e-16_ohm_m2": 14.1, "resistivity_times_mean_free_path_along_worst_axis_1e-16_ohm_m2": 21.1}, "structure": {"cell": {"a": 7.536, "c": 3.847}, "sites": [["Pr", "4g", 0.1791, 0.6791, 0], ["Ni", "4h", 0.3863, 0.8863, 0.5], ["Cd", "2b", 0, 0, 0.5]], "relaxed_in": "r²SCAN", "starting_structure": "a measured one from the Crystallography Open Database"}, "ground_state": {"method": "r²SCAN", "program": "our DFT code", "energy_above_hull_meV_per_atom": 22, "magnetic_order_without_4f_moments": "none"}, "notes_on_the_results": {"notes": ["The plasma frequency is 3.22 eV in the ab plane and 3.73 along c, with a root mean square of 3.40. On their own k-mesh, these sums have 0.61 states per eV and atom at the Fermi level.", "The resistivity times λ is 21.1 × 10⁻¹⁶ Ω m² in the ab plane and 14.1 along c, with a harmonic mean of 18.1.", "The remaining notes are on the crystal's structure and ground state.", "The crystal lies 22 meV per atom above another structure of this formula, one built by analogy with a form of La₂Ni₂Cd, in space group Cmmm."]}, "run_times": {"this_property": ["Our DFT code, r²SCAN single point with band energies (10 atoms, 216 k-points, bands at 48 k-points): 20 s on 4 vCPUs (AMD EPYC).", "Our DFT code, r²SCAN single point with band energies, 4 runs (10 atoms, 216 k-points): from 11 s (bands at 110 k-points) to 26 s (bands at 320 k-points) on 16 vCPUs (AMD EPYC), summing to 77 s.", "BoltzTraP2, band interpolation and Boltzmann transport, 3 runs (10 atoms): from 5 s (10 bands, 48 irreducible k-points) to 6 s (10 bands, 252 irreducible k-points) on 4 vCPUs (AMD EPYC), summing to 16 s.", "Together these used 23 vCPU-minutes."]}}